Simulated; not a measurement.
{"formula": "Sr2PdTiO6", "space_group": "I4/m", "property": "band gap", "method": {"name": "HSE06, without phonons or spin–orbit coupling, but for the values that name the coupling", "program": "dft", "known_error": "We have no test on such crystals, and in our tests on nine compounds of Pd, Pt or Ir without moments, none an oxide, fluoride or chloride, HSE06 missed the measured gap by 0.3 eV on average, either way."}, "notes": ["Coordinates of k are in the reciprocal axes of the conventional cell."], "values": {"band_gap_eV": 2.31, "gap_type": "indirect, but nearly direct", "valence_top_at": "zone-boundary point k = (0.5, 0.5, 0)", "conduction_bottom_at": "Γ", "least_direct_gap_eV": 2.33, "least_direct_gap_at": "zone-boundary point k = (0, 0, 1)", "band_gap_with_spin_orbit_eV": 2.27}, "structure": {"cell": {"a": 5.511, "c": 7.886}, "sites": [["Sr", "4d", 0, 0.5, 0.25], ["Pd", "2a", 0, 0, 0], ["Ti", "2b", 0, 0, 0.5], ["O", "4e", 0, 0, 0.2524], ["O", "8h", 0.2202, 0.2856, 0]], "relaxed_in": "r²SCAN", "starting_structure": "a calculated one, made by putting other elements into a structure from the Materials Project or the Crystallography Open Database and relaxing it with the learned potential PET-OMat"}, "ground_state": {"method": "r²SCAN", "program": "dft", "energy_above_hull_meV_per_atom": 4, "band_gap_eV": 1.04, "magnetic_order": "none"}, "notes_on_the_results": {"notes": ["The gap with spin–orbit coupling is HSE06's, less the 0.04 eV that the coupling takes from the gap in r²SCAN on this structure."]}, "run_times": {"this_property": ["HSE06 single point with band energies (10 atoms, 5×5×5 k-mesh, bands at 6 k-points): 21 s on 16 vCPUs (AMD EPYC).", "r²SCAN+SOC single point with band energies (10 atoms, 4×4×4 k-mesh, with a search for the band edges over many further k-points): 9 s on 16 vCPUs (AMD EPYC).", "Together these used 8.0 vCPU-minutes.", "Of these, the runs added for a study of the band edges with spin–orbit coupling (methods run: r²SCAN+SOC) used 2.4 vCPU-minutes.", "A calculation may also rest on runs that weren't added for it."]}}